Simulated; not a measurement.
{"formula": "Tb2B2C3", "space_group": "Cmmm", "property": "orbital make-up of the electronic states", "method": {"name": "r²SCAN, with Löwdin's projections of the states", "program": "our DFT code", "known_error": "In our tests on 61 crystals, our DFT code and VASP agreed within 0.05 eV on a centre and 1 point on a share nine times in ten, but another choice of orbitals often changes a share by 10 to 60% of itself, and typically moves a centre by 0.1 eV, or by 0.3 for an early metal's d and 0.7 for a metal's p."}, "notes": ["Our DFT code projects the states on free atoms' orbitals, made orthogonal by Löwdin's method, and our own script averages over energy, so counts and shares are approximate.", "A shell's centre is the mean energy of the middle 80% of its filled states, over all its element's atoms, and its marks are the means around their 10% and 90% points. Its count includes its share of the bonds, so a formally empty shell has one too.", "Energies are from the Fermi level, and states are counted down to −17 eV. A shell may have gaps between its marks, so its centre is a mean and needn't be a level. Weight in a distant band can pull a mark far out, and the centre too.", "Densities of states are of both spins, and are converged to about 5%, except beside narrow peaks and in dips. Those at the Fermi level are averaged over about 0.1 eV, so beside a steep edge they take in its tail.", "The rest of the states lies in shells that aren't named, such as most elements' outer s, or in no orbital, as between the atoms. Most metals' empty p shells aren't projected on, so their neighbours' counts and shares take in part of that weight.", "The d shell of Tb is wide enough to take in part of the neighbours' states, so its weight in the filled states and at the Fermi level can be too high.", "The remaining notes are on the crystal's structure and ground state.", "Tb is calculated as trivalent, with its 4f electrons held in the core, so their moment and levels are left out. Its PAW file is pslibrary's, regenerated with an added f projector that was set by agreement with VASP."], "values": {"filled_shells": {"Tb 5d": {"electrons_per_atom": 2.0, "centre_eV": -3.05, "lower_mark_eV": -9.1, "upper_mark_eV": -0.4}, "B 2p": {"electrons_per_atom": 2.3, "centre_eV": -4.78, "lower_mark_eV": -9.2, "upper_mark_eV": -1.6}, "C 2p": {"electrons_per_atom": 3.2, "centre_eV": -6.18, "lower_mark_eV": -12.1, "upper_mark_eV": -1.7}}, "states_at_the_fermi_level_per_eV_per_atom": 0.14, "mean_states_per_eV_per_atom_in_ranges_from_the_fermi_level": {"−1.5 to 0 eV": 0.26, "−0.3 to 0 eV": 0.2, "0 to 0.3 eV": 0.084, "0 to 1.5 eV": 0.14}, "shares_at_the_fermi_level_percent": {"Tb 5d": 62, "C 2p": 20, "B 2p": 10, "the rest": 7}, "states_at_the_fermi_level_per_eV_per_atom_of_its_element": {"Tb 5d": 0.3, "B 2p": 0.049, "C 2p": 0.065}}, "structure": {"cell": {"a": 3.389, "b": 13.239, "c": 3.694}, "sites": [["Tb", "4i", 0, 0.1368, 0], ["B", "4j", 0, 0.2834, 0.5], ["C", "2c", 0.5, 0, 0.5], ["C", "4j", 0, 0.3996, 0.5]], "relaxed_in": "r²SCAN", "starting_structure": "a calculated one from the Materials Project"}, "ground_state": {"method": "r²SCAN", "program": "our DFT code", "energy_above_hull_meV_per_atom": 120, "magnetic_order_without_4f_moments": "none"}, "notes_on_the_results": {"notes": ["Within 1.5 eV of the Fermi level the density of states, per eV and atom and averaged over about 0.1 eV, is highest (0.30) at −0.75 eV. Within 1.5 eV of the Fermi level it is lowest (0.063) at +0.35 eV."]}, "run_times": {"this_property": ["Our DFT code, r²SCAN single point with density of states (7 atoms, 1,210 k-points, 7,200-point k-mesh for the density of states): 21 s on 16 vCPUs (AMD EPYC)."]}}